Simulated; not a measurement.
{"formula": "ZnNb6Te8", "space_group": "P-3", "property": "band gap", "method": {"name": "HSE06, without phonons or spin–orbit coupling, but for the values that name the coupling", "program": "dft", "known_error": "In our tests HSE06 closed several narrow gaps, of up to 0.3 eV, and an optical one of 0.75 eV. A zero can also be false where the real crystal has a lower symmetry."}, "notes": ["The calculation keeps the crystal's symmetry, so it could miss a gap that needs orbitals or charges to order, or atoms to pair."], "structure": {"cell": {"a": 10.77, "c": 3.659}, "sites": [["Zn", "1a", 0, 0, 0], ["Nb", "6g", 0.1012, 0.4883, 0.25], ["Te", "2d", "1/3", "2/3", 0.7502], ["Te", "6g", 0.0639, 0.7278, 0.2499]], "relaxed_in": "r²SCAN", "starting_structure": "a calculated one from the Alexandria database"}, "values": {"band_gap_eV": 0.0, "band_gap_with_spin_orbit_eV": 0.0}, "ground_state": {"method": "r²SCAN", "program": "dft", "energy_above_hull_meV_per_atom": 81, "band_gap_eV": 0.0, "band_gap_with_spin_orbit_eV": 0.0, "magnetic_order": "none"}, "notes_on_the_results": {"notes": ["When HSE06 is made self-consistent with spin–orbit coupling, there is still no gap."]}, "run_times": {"this_property": ["HSE06 single point with band energies (15 atoms, 45 k-points, bands at 8 k-points): 45 s on 16 vCPUs (AMD EPYC).", "HSE06 single point (15 atoms, 45 k-points): 73 s on 16 vCPUs (Intel Xeon).", "r²SCAN+SOC single point with band energies (15 atoms, 81 k-points, with a search for the band edges over many further k-points): 16 s on 16 vCPUs (AMD EPYC).", "HSE06+SOC single point with band energies (15 atoms, 45 k-points, bands at 3 k-points): 18 min on 16 vCPUs (Intel Xeon).", "Together these used 5.5 vCPU-hours."]}}